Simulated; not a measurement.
{"formula": "Ba2PdIn2", "space_group": "C2/m", "property": "orbital make-up of the electronic states", "method": {"name": "r²SCAN, with Löwdin's projections of the states", "program": "our DFT code", "known_error": "In our tests on 61 crystals, our DFT code and VASP agreed within 0.05 eV on a centre and 1 point on a share nine times in ten, but another choice of orbitals often changes a share by 10 to 60% of itself, and typically moves a centre by 0.1 eV, or by 0.3 for an early metal's d and 0.7 for a metal's p."}, "notes": ["Our DFT code projects the states on free atoms' orbitals, made orthogonal by Löwdin's method, and our own script averages over energy, so counts and shares are approximate.", "A shell's centre is the mean energy of the middle 80% of its filled states, over all its element's atoms, and its marks are the means around their 10% and 90% points. Its count includes its share of the bonds, so a formally empty shell has one too.", "Energies are from the Fermi level, and states are counted down to −12 eV, or −17 for Ba 5p, In 5s and In 5p. A shell may have gaps between its marks, so its centre is a mean and needn't be a level. Weight in a distant band can pull a mark far out, and the centre too.", "Densities of states are of both spins, and are converged to about 5%, except beside narrow peaks and in dips. Those at the Fermi level are averaged over about 0.1 eV, so beside a steep edge they take in its tail.", "The rest of the states lies in shells that aren't named, such as most elements' outer s, or in no orbital, as between the atoms. Most metals' empty p shells aren't projected on, so their neighbours' counts and shares take in part of that weight.", "The empty d shell of Ba is projected on for the shares, and not for the counts.", "The d shell of Ba is wide enough to take in part of the neighbours' states, so its weight at the Fermi level can be too high.", "These states are calculated without spin–orbit coupling, which would split Ba 5p and In 5p."], "structure": {"cell": {"a": 12.953, "b": 4.46, "c": 12.59, "beta": 113.89}, "sites": [["Ba", "4i", 0.0076, 0, 0.1576], ["Ba", "4i", 0.1925, 0, 0.6216], ["Pd", "4i", 0.3165, 0, 0.1754], ["In", "4i", 0.302, 0, 0.9419], ["In", "4i", 0.48, 0, 0.6159]], "relaxed_in": "r²SCAN", "starting_structure": "a calculated one from the Alexandria database"}, "values": {"filled_shells": {"Ba 5p": {"electrons_per_atom": 6.0, "centre_eV": -14.06, "lower_mark_eV": -14.4, "upper_mark_eV": -13.9}, "Pd 4d": {"electrons_per_atom": 9.5, "centre_eV": -2.84, "lower_mark_eV": -3.6, "upper_mark_eV": -2.2}, "In 5s": {"electrons_per_atom": 1.5, "centre_eV": -5.16, "lower_mark_eV": -6.8, "upper_mark_eV": -1.8}, "In 5p": {"electrons_per_atom": 2.5, "centre_eV": -1.57, "lower_mark_eV": -5.9, "upper_mark_eV": -0.2}}, "states_at_the_fermi_level_per_eV_per_atom": 0.74, "mean_states_per_eV_per_atom_in_ranges_from_the_fermi_level": {"−1.5 to 0 eV": 0.62, "−0.3 to 0 eV": 0.7, "0 to 0.3 eV": 0.69, "0 to 1.5 eV": 0.78}, "shares_at_the_fermi_level_percent": {"In 5p": 50, "Ba 5d": 34, "Pd 4d": 6, "In 5s": 2, "the rest": 8}, "states_at_the_fermi_level_per_eV_per_atom_of_its_element": {"Ba 5d": 0.62, "Pd 4d": 0.22, "In 5s": 0.043, "In 5p": 0.92}}, "ground_state": {"method": "r²SCAN", "program": "our DFT code", "energy_above_hull_meV_per_atom": 41, "magnetic_order": "none"}, "notes_on_the_results": {"notes": ["Within 1.5 eV of the Fermi level the density of states, per eV and atom and averaged over about 0.1 eV, is highest (1.04) at +1.25 eV. Within 1.5 eV of the Fermi level it is lowest (0.39) at the lower end of that range."]}, "run_times": {"this_property": ["Our DFT code, r²SCAN single point with density of states, 2 runs (10 atoms, 9×9×9 k-mesh, 16×16×16 k-mesh for the density of states): 3.0 min each on 16 vCPUs (AMD EPYC).", "Of these, the runs added for the analysis of the shells (methods run: r²SCAN) used 48 vCPU-minutes.", "Of these, the runs added for the analysis of the Fermi level (methods run: r²SCAN) used 48 vCPU-minutes.", "A calculation may also rest on runs that weren't added for it."]}}